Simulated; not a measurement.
{"material": "amorphous Ti₁₃Te₈₇ oxide", "nominal_atomic_percent": {"O": 66.67, "Te": 29.0, "Ti": 4.33}, "how_its_cells_were_made": "The learned potential PET-MAD-S 1.6 cooled 6 melts of about 100 atoms (starting temperature 2700 to 3300 K) at 59 to 72 K/ps, with its pressure corrected to DFT's, to 45% of their starting temperature, and then to 300 K in a few ps. VASP, in r²SCAN+rVV10 without spin, then relaxed each glass's atoms and volume at 0 K. Springs kept the hot anions from pairing. So fast a quench leaves more disorder than a real glass has, and the composition may really crystallise or unmix.", "cell": "Number 6 of 6. One cell's values scatter about the glass's.", "atoms_in_the_cell": {"O": 66, "Te": 29, "Ti": 4}, "structure": {"method": "A learned potential's quench, last relaxed in r²SCAN+rVV10 by our DFT code.", "cubic_cell_side_angstrom": 11.553, "positions_angstrom": {"O": [[4.22, 9.71, 1.99], [10.88, 6.07, 9.95], [9.63, 2.26, 3.76], [4.57, 7.98, 8.95], [4.86, 1.94, 11.09], [0.83, 8.31, 10.95], [8.86, 5.25, 8.24], [5.53, 8.0, 11.51], [5.63, 5.45, 8.86], [1.69, 1.0, 9.49], [11.3, 3.7, 8.56], [0.7, 3.62, 10.93], [1.3, 0.17, 4.87], [7.24, 3.27, 3.01], [5.88, 11.27, 0.72], [5.95, 8.84, 5.59], [6.95, 7.69, 7.57], [4.88, 7.79, 3.6], [0.29, 9.29, 4.36], [2.15, 7.57, 7.41], [5.27, 2.75, 4.85], [9.78, 4.65, 2.62], [7.68, 7.03, 4.33], [8.63, 11.46, 8.96], [10.5, 6.83, 4.65], [5.26, 1.84, 2.18], [0.32, 0.01, 2.33], [3.37, 4.27, 10.49], [4.98, 4.41, 1.27], [10.87, 10.33, 9.98], [1.25, 4.71, 1.74], [9.13, 11.38, 2.68], [11.43, 2.32, 5.65], [8.18, 4.82, 0.25], [9.39, 4.38, 5.69], [9.19, 8.98, 8.03], [8.05, 1.57, 0.94], [7.03, 9.44, 9.51], [1.77, 5.65, 9.03], [11.2, 6.2, 7.13], [1.78, 9.98, 8.82], [3.37, 3.52, 3.3], [5.39, 5.32, 3.77], [3.17, 0.65, 3.27], [7.2, 0.84, 4.23], [3.12, 9.56, 4.78], [9.38, 8.12, 10.74], [1.69, 5.23, 4.62], [9.23, 1.18, 6.67], [3.64, 1.97, 7.77], [4.43, 6.78, 6.27], [10.65, 9.28, 1.44], [2.58, 2.26, 0.86], [3.22, 9.65, 11.06], [4.15, 11.13, 8.41], [5.99, 0.68, 6.56], [1.32, 7.18, 2.97], [1.01, 2.49, 3.27], [11.38, 11.46, 7.14], [8.48, 10.57, 11.51], [8.96, 7.17, 1.69], [6.07, 3.04, 7.59], [8.82, 2.62, 9.0], [6.51, 5.3, 6.14], [8.69, 9.29, 5.52], [7.01, 9.41, 3.04]], "Te": [[9.79, 4.3, 9.63], [5.11, 3.89, 11.03], [4.19, 0.82, 1.08], [10.37, 11.21, 1.29], [7.53, 9.46, 7.08], [3.81, 8.35, 7.18], [6.88, 2.17, 5.65], [5.28, 1.21, 8.29], [10.79, 0.51, 5.46], [7.26, 0.42, 11.2], [8.57, 8.61, 3.7], [0.74, 7.4, 4.81], [6.38, 7.63, 9.56], [2.31, 0.18, 7.95], [2.52, 2.06, 4.35], [10.66, 3.77, 4.3], [0.48, 7.04, 8.73], [5.16, 9.65, 3.92], [9.34, 6.1, 6.55], [3.87, 8.36, 0.71], [10.56, 7.56, 0.52], [8.13, 5.37, 1.98], [1.66, 3.73, 9.32], [1.23, 10.16, 10.63], [1.77, 10.36, 3.57], [2.53, 5.49, 2.98], [9.96, 1.14, 8.45], [5.08, 4.74, 7.25], [0.9, 2.87, 1.25]], "Ti": [[8.13, 1.58, 2.85], [9.17, 9.71, 9.75], [5.38, 3.6, 3.07], [5.87, 6.72, 4.86]]}}, "density": {"method": "The volume that VASP's r²SCAN+rVV10 gave after the learned potential's quench.", "known_error": "It was 4% from the measured density (root mean square) in 45 oxide glasses and dense films.", "g_per_cm3": 5.33}, "thermal_conductivity": {"method": "Calculated by the harmonic theory of Allen and Feldman, in r²SCAN+rVV10 without spin, by our plane-wave PAW DFT code. That relaxed the cell's atoms again at its volume, to 0.003 eV/Å, and found its force constants by perturbation theory, at 500 eV and Γ. They were interpolated to 4×4×4 wavevectors, with the long-ranged forces of the Born charges. A mode's diffusivity sums its couplings to the others by the heat flux, and we gave that sum's delta function a Gaussian's standard deviation of 0.97 meV, which is four spacings of the lower half of the modes. The modes have Bose–Einstein statistics, and the structure is frozen at every temperature. Anharmonicity, the long free paths of sound waves, any electrons' heat and a film's interfaces are left out.", "known_error": "It usually reads low, and it failed its check on films. For about 55 bulk oxide glasses at room temperature, it gave a median 0.8 of the measured value, and 0.65 to 1.1 for eight in ten. About a quarter of those were measured as diffusivities, which we multiplied by our own heat capacities. For 19 oxide and nitride films the median was 0.8 too, but that range was 0.5 to 1.6, and it predicted the changes between one laboratory's films no better than assuming none. In–Zn and In–Ga–Zn oxides read 0.45 to 0.75, and no oxide of Hf or Zr could be checked. Other temperatures are nearly unchecked, and the cold values can be much lower still, as Si₃N₄'s was at 100 K.", "cautions": ["Some of these results are doubtful; see the notes after them."], "at_300_k_w_per_m_k": 0.536, "along_x_y_and_z_at_300_k_w_per_m_k": [0.542, 0.529, 0.537], "by_temperature_w_per_m_k": {"100 K": 0.298, "150 K": 0.389, "200 K": 0.454, "250 K": 0.502, "300 K": 0.536, "400 K": 0.58, "500 K": 0.604, "600 K": 0.619}, "notes_on_the_results": {"cautions": ["In this cell, some interpolated modes away from Γ are imaginary, and are left out."]}}, "dielectric_response": {"method": "Perturbation theory in r²SCAN+rVV10 by our DFT code, on a shifted 2×2×2 mesh, with the ions' part from the harmonic modes at Γ. One soft mode can dominate that part in a cell.", "known_error": "These weren't themselves checked against measurements. In 356 oxide cells both constants were a median 2% above those of a method in VASP, whose static constant erred by about 25% against measured oxides. That one was 1.6 to 1.8 times too high for five of nine films with much La or Zr, and only 0.4 to 0.6 of the four highest measured constants, those of Nb₂O₅, SrTa₂O₆, LaLuO₃ and a bismuth borate.", "electronic_dielectric_constant": 4.68, "static_dielectric_constant": 30.6, "mean_born_charges_e": {"O": -2.28, "Te": 4.43, "Ti": 5.56}}, "run_times": ["r²SCAN+rVV10 relaxation, perturbation theory with a field and Allen–Feldman sums in our DFT code (99 atoms): 716 s on 16 vCPUs (AMD EPYC)."]}